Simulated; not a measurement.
{"formula": "C13H17ClN4O4", "space_group": "P2_1", "property": "spin–orbit splittings at the band edges", "method": {"name": "r²SCAN with spin–orbit coupling", "program": "dft", "known_error": "In our tests on 11 semiconductors with no atom heavier than tellurium, r²SCAN's split-off energies were typically 5% under the measured ones (in Carrier and Wei, arXiv:cond-mat/0403409), while its gaps are usually too narrow, and its spin splittings have had only one test against measurement (Sakano et al., arXiv:1205.3005)."}, "notes": ["The bands, and so the gap, were made self-consistent with spin–orbit coupling, with no atom moved.", "Coordinates of k are in the reciprocal axes of the conventional cell.", "The remaining notes are on the crystal's structure and ground state.", "In a crystal of molecules, the gap in r²SCAN+rVV10 was typically 35 to 45% narrower than by G₀W₀ in our tests."], "values": {"r²SCAN_gap_without_the_coupling_eV": 3.59, "r²SCAN_gap_with_the_coupling_eV": 3.59, "valence_top_at": "zone-boundary point k = (0.5, 0, −0.5)", "conduction_bottom_at": "Γ", "valence_spin_splitting_meV": 0, "valence_spin_splitting_coefficient_α_eV_Å": "under 0.05", "conduction_spin_splitting_meV": 0}, "structure": {"cell": {"a": 4.765, "b": 16.078, "c": 8.946, "beta": 96.73}, "sites": [["C", "2a", 0.0229, 0, 0.0678], ["C", "2a", 0.0447, 0.6943, 0.62], ["C", "2a", 0.1148, 0.5793, 0.289], ["C", "2a", 0.1265, 0.4862, 0.3209], ["C", "2a", 0.151, 0.1418, 0.0175], ["C", "2a", 0.2427, 0.5833, 0.1417], ["C", "2a", 0.2299, 0.9892, 0.1852], ["C", "2a", 0.2684, 0.9106, 0.276], ["C", "2a", 0.2853, 0.6511, 0.7073], ["C", "2a", 0.4139, 0.4639, 0.2718], ["C", "2a", 0.411, 0.0582, 0.2184], ["C", "2a", 0.4498, 0.3745, 0.2288], ["C", "2a", 0.4361, 0.8454, 0.2011], ["H", "2a", -0.037, 0.7428, 0.6884], ["H", "2a", 0.0356, 0.9543, 0.7545], ["H", "2a", 0.1235, 0.451, 0.9718], ["H", "2a", 0.1224, 0.1502, 0.4186], ["H", "2a", 0.0952, 0.1068, 0.7181], ["H", "2a", 0.0647, 0.8847, 0.2967], ["H", "2a", 0.1123, 0.7241, 0.5204], ["H", "2a", 0.195, 0.5009, 0.5395], ["H", "2a", 0.2544, 0.6123, 0.3747], ["H", "2a", 0.2564, 0.2972, 0.0795], ["H", "2a", 0.3436, 0.6427, 0.1226], ["H", "2a", 0.3798, 0.9255, 0.3863], ["H", "2a", 0.3699, 0.3702, 0.8344], ["H", "2a", 0.3125, 0.8153, 0.1059], ["H", "2a", 0.3495, 0.8657, 0.8179], ["H", "2a", 0.4593, 0.3376, 0.3328], ["H", "2a", 0.4183, 0.9805, 0.6383], ["O", "2a", 0.0898, 0.4623, 0.4679], ["O", "2a", 0.117, 0.2078, 0.9503], ["O", "2a", 0.2178, 0.3507, 0.1237], ["O", "2a", 0.4377, 0.5181, 0.1429], ["N", "2a", 0.016, 0.5728, 0.0109], ["N", "2a", 0.367, 0.1286, 0.1325], ["N", "2a", 0.3687, 0.5719, 0.6783], ["N", "2a", 0.4394, 0.688, 0.8213], ["Cl", "2a", 0.4554, 0.2643, 0.6646]], "relaxed_in": "r²SCAN+rVV10", "starting_structure": "a measured one from the Crystallography Open Database"}, "ground_state": {"method": "r²SCAN+rVV10", "program": "dft", "energy_above_hull_meV_per_atom": 243, "magnetic_order": "none"}, "notes_on_the_results": {"notes": ["Without the coupling, neither edge is a threefold level that lies clear of the other bands, so no split-off energy is given.", "Spins at the valence edge: the band's two branches lie within 1 meV of each other. Near the zone-boundary point k = (0.5, 0, −0.5) they have no splitting that is linear in k, or one with a coefficient under 0.05 eV Å. The fit gives about 0.005, which is too small to be resolved here.", "Spins at the conduction edge: the band's two branches lie within 1 meV of each other. At Γ the level is fourfold, or nearly, so no one linear coefficient describes it.", "The remaining notes are on the crystal's structure and ground state.", "Its volume ends 7% smaller than in the measured structure from which it began. The calculation leaves out thermal and zero-point expansion."]}, "run_times": {"this_property": ["r²SCAN single point, 2 runs (78 atoms): 20 s (16 k-points) and 45 s (64 k-points) on 16 vCPUs (Intel Xeon).", "r²SCAN single point with band energies, 2 runs (78 atoms, 16 k-points): 38 s (bands at 27 k-points) and 63 s (bands at 42 k-points) on 16 vCPUs (Intel Xeon).", "r²SCAN+SOC single point with band energies (78 atoms, 16 k-points, with a search for the band edges over many further k-points): 5.2 min on 16 vCPUs (Intel Xeon).", "Together these used 2.1 vCPU-hours."]}}